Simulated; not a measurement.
{"formula": "Bi3SbS6", "space_group": "Cmc2_1", "property": "band gap", "method": {"name": "HSE06, without phonons or spin–orbit coupling, but for the values that name the coupling", "program": "dft", "known_error": "In our tests on 56 compounds of Tl, Pb or Bi, HSE06 without spin–orbit coupling missed the measured gap by 0.5 eV on average, and was usually too wide."}, "notes": ["HSE06's band edges were sought on its k-mesh, at points where the ground state's bands lie at or near their edges, and where its own levels pointed to a narrower gap. So a place that symmetry doesn't fix is usually taken from those bands, and is only rough.", "The change that spin–orbit coupling makes to the gap is from HSE06 made self-consistent with it.", "In our tests on 16 gaps under 4 eV, HSE06 with the coupling was 0.2 eV narrower than measured on average, and it can be 1 eV narrower in an ionic crystal.", "Coordinates of k are in the reciprocal axes of the conventional cell."], "values": {"band_gap_eV": 1.66, "gap_type": "indirect", "valence_top_at": "zone-boundary point k = (0.5, 0.5, 0)", "conduction_bottom_at": "near k = (0.65, 0, 0.42)", "least_direct_gap_eV": 1.91, "least_direct_gap_at": "near k = (0.28, 0.69, 0.3)", "band_gap_with_spin_orbit_eV": 1.13, "least_direct_gap_with_spin_orbit_eV": 1.27}, "structure": {"cell": {"a": 10.913, "b": 13.848, "c": 6.943}, "sites": [["Bi", "4a", 0, 0.1066, 0], ["Bi", "8b", 0.1926, 0.39, 0.0268], ["Sb", "4a", 0, 0.3297, 0.5851], ["S", "4a", 0, 0.2652, 0.2098], ["S", "4a", 0, 0.476, 0.8389], ["S", "8b", 0.1613, 0.2376, 0.7574], ["S", "8b", 0.1724, 0.0297, 0.2379]], "relaxed_in": "r²SCAN+rVV10", "starting_structure": "a calculated one from the Alexandria database"}, "ground_state": {"method": "r²SCAN+rVV10", "program": "dft", "energy_above_hull_meV_per_atom": 92, "band_gap_eV": 1.31, "band_gap_with_spin_orbit_eV": 0.87, "magnetic_order": "none"}, "notes_on_the_results": {"notes": ["The remaining notes are on the crystal's structure and ground state.", "Another structure of this formula, one from Alexandria in space group P2_1/m, lies 60 meV per atom below the crystal."]}, "run_times": {"this_property": ["HSE06 single point with band energies (20 atoms, 36 k-points, bands at 6 k-points): 59 s on 32 vCPUs (AMD EPYC).", "HSE06 single point with band energies (20 atoms, 8 k-points, bands at 5 k-points): 55 s on 16 vCPUs (AMD EPYC).", "HSE06+SOC single point with band energies (20 atoms, 8 k-points, bands at 5 k-points): 6.2 min on 32 vCPUs (AMD EPYC).", "Together these used 4.1 vCPU-hours."]}}